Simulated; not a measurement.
{"formula": "CsAuPuSe3", "space_group": "Cmcm", "property": "magnetic ordering temperature, exchange couplings and magnons", "method": {"name": "r²SCAN+rVV10 fit to collinear orders' energies, with a classical Monte Carlo", "program": "The DFT code and UppASD 6.0.2", "known_error": "Our tests had too few crystals with such spins to give its error."}, "notes": ["These values belong to the calculated collinear order, which may well not be the real one, and another order would have others.", "The couplings are from the energies of collinear orders, with the relaxed crystal held. 12 runs were made, in cells of up to 24 atoms. The k-meshes have 32 to 81 points.", "The Curie–Weiss temperature is much rougher than an ordering temperature, and can have the wrong sign where couplings compete.", "With the same couplings, quantum spins S would have mean-field and Curie–Weiss temperatures (S + 1)/S times as large as these classical ones.", "The remaining notes are on the crystal's structure and ground state.", "A partly filled 5f shell has several states in r²SCAN, and a calculation can end in one that is up to 0.1 eV per atom above the lowest, with another gap and another ranking of the magnetic orders.", "r²SCAN puts the filled 5f levels of plutonium too high and the empty ones too low, so the real gap may be much wider than r²SCAN's.", "The ground state's band edges weren't searched for again with spin–orbit coupling, so its gap with that may be too wide. The ground state's two gaps alone don't show whether spin–orbit coupling has inverted the bands.", "r²SCAN+rVV10 can choose the wrong magnetic order, or give one to a crystal that really has none."], "caution": "Some of these results are doubtful; see the notes after them.", "values": {"neel_temperature_K": null}, "structure": {"cell": {"a": 4.221, "b": 15.637, "c": 10.742}, "sites": [["Cs", "4c", 0, 0.2536, 0.25], ["Au", "4c", 0, 0.546, 0.25], ["Pu", "4a", 0, 0, 0], ["Se", "4c", 0, 0.9403, 0.25], ["Se", "8f", 0, 0.3796, 0.5395]], "relaxed_in": "r²SCAN+rVV10", "starting_structure": "a calculated one from the Alexandria database"}, "ground_state": {"method": "r²SCAN+rVV10", "program": "dft", "energy_above_hull_meV_per_atom": 0, "magnetic_order": "antiferromagnetic", "kind_of_order_is_decided_in_this_method": false}, "notes_on_the_results": {"notes": ["The fit is too poor for any of the figures below to be given as a value. Such a misfit comes from couplings of more than two spins, from orbitals that are filled differently in different orders, or from longer couplings than could be fitted.", "They are fitted to E = −Σ J e·e over pairs of unit vectors, so a positive J favours parallel spins. There are 4 couplings, out to 8.1 Å, which take in those of longer bonds. Of the couplings, 3 are too small to tell from none, and taken as none. The model lacks a coupling between spins two steps apart along a row of neighbours, at 8.4 Å, which no order in a merely doubled cell can show. The fit misses the energies by 9.2 meV per spin, where those energies span 110 meV per spin. The spins are Pu 4.0 μB, by the orders' net moments. Spin–orbit coupling is left out, and the functional describes the f moments of Pu badly, so what follows may be far from the truth.", "The chief couplings in meV, each with the first atom's number of such neighbours: Pu–Pu +44.5 (2 at 5.37 Å).", "All of one atom's couplings add up to: Pu +89.1 meV.", "In the model this order is stable against every small turn, so no spiral, canting or other order lies lower.", "In a classical Monte Carlo (UppASD) it orders at 9.0 K, against 345 K in mean field. Its couplings of over a twentieth of the strongest join the spins only into chains. The Monte Carlo's figure then rests on what little holds the order together, and on the shape of the sample that was simulated, so it isn't given as a value. Whether and where the real crystal orders would also depend on quantum fluctuations and on the anisotropy, which is left out. The Curie–Weiss temperature is +345 K for these classical spins.", "Magnons, by UppASD's linear spin-wave theory without anisotropy: their band is 89 meV wide, and a softer mode lies below the long waves, so no speed is given for them.", "The remaining notes are on the crystal's structure and ground state.", "The ground state's moments on plutonium are the spins alone, without the orbital moments that spin–orbit coupling brings. The real moments on plutonium, and their order, may be quite different, or they may vanish.", "The magnetic order is undecided, since the lowest states are too close to rank with confidence."]}, "run_times": {"this_property": ["r²SCAN+rVV10 single point, 12 runs (spin-polarised): from 80 s (12 atoms, 81 k-points) to 21 min (24 atoms, 40 k-points) on 16 vCPUs (Intel Xeon), summing to 74 min.", "UppASD, classical Heisenberg Monte Carlo temperature scan with the model's ground state and spin waves (4 spins and 4 couplings per cell, supercells of some thousands of spins): 18 s on 16 vCPUs (Intel Xeon).", "Together these used 20 vCPU-hours."]}}